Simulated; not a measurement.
{"formula": "Fe5B3", "space_group": "I4/mcm", "property": "Bader charges", "method": {"name": "r²SCAN, with Bader's analysis of the density", "program": "our DFT code", "known_error": "In our tests on over 100 crystals, our DFT code's and VASP's mean charges of an element differed by 0.01 e in the median, and by about 0.3 e at most, in perchlorates, where our DFT code's match a calculation with all the electrons."}, "notes": ["Sites are numbered by element in the order of the structure's list, and are given only where an element's atoms differ by 0.05 e or more.", "A Bader charge is not an oxidation state: in a salt it's usually smaller, and in an alloy it also counts how the atoms share the space.", "Our own script averages the atoms' charges, and gives any maximum of the density on a bond between two like atoms of a non-metal or metalloid to those atoms.", "Electrons between the atoms, as in an electride, count as an atom's unless the density has a maximum there.", "The remaining notes are on the crystal's structure and ground state.", "r²SCAN puts the magnetic metals Cr, Fe and Co too low in energy beside many of their compounds, so one that has been made can seem unstable, most of all where that element is among its competing phases.", "r²SCAN can give a metal moments that are too large, or that the real one lacks, and can choose the wrong order."], "values": {"mean_charges_e": {"Fe": 0.44, "B": -0.74}, "charges_of_unlike_sites_e": {"Fe1": 0.39, "Fe2": 0.45, "B1": -0.82, "B2": -0.69}, "mean_basin_volumes_Å3": {"Fe": 9.4, "B": 8.3}}, "structure": {"cell": {"a": 5.377, "c": 9.922}, "sites": [["Fe", "4c", 0, 0, 0], ["Fe", "16l", 0.1705, 0.6705, 0.1466], ["B", "4a", 0, 0, 0.25], ["B", "8h", 0.3819, 0.8819, 0]], "relaxed_in": "r²SCAN", "starting_structure": "a calculated one, made by putting other elements into a structure from the Materials Project or the Crystallography Open Database and relaxing it with the learned potential PET-OMat"}, "ground_state": {"method": "r²SCAN", "program": "our DFT code", "energy_above_hull_meV_per_atom": 12, "magnetic_order": "ferromagnetic"}, "run_times": {"this_property": ["Our DFT code, r²SCAN single point with Bader charges (16 atoms, 600 k-points, spin-polarised): 37 s on 16 vCPUs (AMD EPYC)."]}}